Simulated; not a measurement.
{"formula": "KCoVCl6", "space_group": "C2", "property": "Bader charges", "method": {"name": "r²SCAN+U+rVV10 (U = 2.3 eV on Co and 1 eV on V), with Bader's analysis of the density", "program": "our DFT code", "known_error": "In our tests on over 100 crystals, our DFT code's and VASP's mean charges of an element differed by 0.01 e in the median, and by about 0.3 e at most, in perchlorates, where our DFT code's match a calculation with all the electrons."}, "notes": ["A Bader charge is not an oxidation state: in a salt it's usually smaller, and in an alloy it also counts how the atoms share the space.", "Our own script averages the atoms' charges, and gives any maximum of the density on a bond between two like atoms of a non-metal or metalloid to those atoms.", "The remaining notes are on the crystal's structure and ground state.", "In our tests on five chlorides and bromides, the gap in r²SCAN with a U was up to 1.5 eV too narrow.", "r²SCAN+U+rVV10 can choose the wrong magnetic order, or give one to a crystal that really has none.", "With a U, an order of the d orbitals can distort a crystal far more than it really does."], "caution": "The crystal's structure or ground state is in some doubt; see the notes after the results.", "structure": {"cell": {"a": 6.27, "b": 10.855, "c": 6.785, "beta": 90.62}, "sites": [["K", "2a", 0, 0, 0], ["Co", "2b", 0, 0.6673, 0.5], ["V", "2b", 0, 0.3324, 0.5], ["Cl", "4c", 0.1222, 0.4975, 0.7073], ["Cl", "4c", 0.1803, 0.1879, 0.7044], ["Cl", "4c", 0.1878, 0.8183, 0.7019]], "relaxed_in": "r²SCAN+U+rVV10 (U = 2.3 eV on Co and 1 eV on V)", "starting_structure": "a calculated one from the Alexandria database"}, "values": {"mean_charges_e": {"K": 0.88, "Co": 1.28, "V": 1.79, "Cl": -0.66}, "mean_basin_volumes_Å3": {"K": 21.7, "Co": 10.5, "V": 9.3, "Cl": 30.6}}, "ground_state": {"method": "r²SCAN+U+rVV10", "program": "our DFT code", "energy_above_hull_meV_per_atom": 15, "magnetic_order": "ferrimagnetic", "kind_of_order_is_decided_in_this_method": false}, "notes_on_the_results": {"notes": ["The basins leave out 2% of the cell, where the density is under 0.001 electrons per bohr³.", "The remaining notes are on the crystal's structure and ground state.", "The crystal's relaxation began in space group P312 with 9 atoms in the primitive cell, and didn't keep that symmetry.", "The magnetic order is undecided, since the lowest states are too close to rank with confidence.", "The gap depends on the order: in r²SCAN+U+rVV10 and on the same k-points, another state, with opposed spins and no net moment, has a gap that is 0.06 eV wider."]}, "run_times": {"this_property": ["Our DFT code, r²SCAN+U+rVV10 single point with Bader charges (9 atoms, 192 k-points, spin-polarised): 55 s on 16 vCPUs (Intel Xeon)."]}}